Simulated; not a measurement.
{"formula": "GeTeSe", "space_group": "P2_1/m", "property": "relaxed structure and formation energy", "method": {"name": "r²SCAN+rVV10", "program": "dft", "known_error": "On layered crystals in our tests, it missed measured formation enthalpies by 0.08 eV per atom and volumes by 1.9% on average. Its competing phases and elements may have used any of our builds. Put on one zero, their energies agreed within 0.13 meV per atom in nine of ten, but about one magnetic run in fifty ended in another state."}, "notes": ["A learned potential took the relaxation's first steps, and DFT finished it. No distortion of lower symmetry was looked for, except any that an order of spins or orbitals brings, so the crystal may be unstable against one.", "The values with spin–orbit coupling rest on a further run, with no atom moved. All the others leave it out.", "The hull is built from a list of measured and predicted phases of these elements, in the same method. Most of those were relaxed by a learned potential and then loosely by DFT, which in a few left the potential's cell as it was.", "The formation energy is relative to diamond Ge, trigonal Te and trigonal Se.", "Our list of phases has no other structure of this formula, so none was compared.", "Its two gaps alone don't show whether spin–orbit coupling has inverted the bands."], "caution": "Some of these results are doubtful; see the notes after them.", "values": {"formation_energy_eV_per_atom": -0.098, "energy_above_hull_meV_per_atom": 76, "cohesive_energy_eV_per_atom": 3.19, "band_gap_eV": 0.0, "states_at_fermi_level_per_eV_per_atom": 0.03, "unenhanced_sommerfeld_coefficient_mJ_per_K2_per_mol_of_atoms": 0.06, "density_g_per_cm3": 5.74, "volume_Å3_per_atom": 26.91, "magnetic_order": "none", "formation_energy_with_spin_orbit_eV_per_atom": -0.097, "band_gap_with_spin_orbit_eV": 0.13, "dimensions_of_bonding": 2, "is_polar": false, "nearest_neighbours_Å": {"Ge–Se": 2.53, "Te–Te": 2.87}, "neighbours": {"Ge": "3 Se (1 at 2.53 and 2 at 2.57 Å) and 3 Te (2 at 3.02 and 1 at 3.38 Å)", "Te": "2 Te at 2.87 Å and 3 Ge (2 at 3.02 and 1 at 3.38 Å)", "Se": "3 Ge (1 at 2.53 and 2 at 2.57 Å)"}, "shortest_distances_of_other_pairs_Å": {"Ge–Ge": 3.47}, "lowest_mixture_of_other_formulas": [{"formula": "GeSe2", "space_group": "I-42d", "share_of_atoms": 0.5, "formation_energy_eV_per_atom": -0.301, "structure_is_from": "the Materials Project"}, {"formula": "GeTe", "space_group": "R-3m", "share_of_atoms": 0.333, "formation_energy_eV_per_atom": -0.069, "structure_is_from": "Alexandria"}, {"formula": "Te", "share_of_atoms": 0.167}], "energy_above_that_mixture_meV_per_atom": 76}, "measured": ["Measured on GeSeTe (β): density 5.2 g/cm³ (after shock compression).", "Measured on GeSeTe (α): density 5.6 g/cm³."], "structure": {"cell": {"a": 6.132, "b": 3.897, "c": 6.969, "beta": 104.24}, "sites": [["Ge", "2e", 0.0153, 0.25, 0.209], ["Te", "2e", 0.6765, 0.25, 0.5243], ["Se", "2e", 0.2391, 0.25, 0.9495]], "relaxed_in": "r²SCAN+rVV10", "before_relaxation": {"source": "a calculated one from the Alexandria database", "space_group": "P2_1/m", "cell": {"a": 6.24, "b": 3.938, "c": 7.227, "beta": 104.08}, "sites": [["Ge", "2e", 0.0251, 0.25, 0.2049], ["Te", "2e", 0.6744, 0.25, 0.5278], ["Se", "2e", 0.2336, 0.25, 0.9418]]}}, "notes_on_the_results": {"notes": ["The states at the Fermi level are averaged over about 0.1 eV. Its bands overlap so little that this average may be what gives it most of them, so they and the Sommerfeld coefficient are only rough.", "Through its 3 Te and 3 Se, Ge shares edges with 6 Ge.", "The strongest bonds, judged by their lengths, form layers, and the shortest contact between those is Ge–Te at 3.38 Å.", "No moments survive from a start with parallel spins.", "It has no gap, as the valence and conduction bands overlap, by at least 0.06 eV.", "Its bands, in r²SCAN+rVV10, touch or overlap only slightly, and that functional can close a real gap."]}, "run_times": {"relaxation_and_ground_state": ["The learned potential PET-MAD, first guess at the structure, which DFT may not use (6 atoms): 13 s on 4 vCPUs (AMD EPYC).", "r²SCAN+rVV10 single point, 3 runs (6 atoms): from 7 s (72 k-points, light settings) to 19 s (60 k-points, spin-polarised) on 4 vCPUs, summing to 41 s.", "r²SCAN+rVV10 relaxation, 2 runs (6 atoms): 9 s (120 k-points, 10 steps) and 13 s (240 k-points, 7 steps) on 16 vCPUs (AMD EPYC).", "r²SCAN+rVV10 single point with band energies, 2 runs (6 atoms, 144 k-points): 7 s (bands at 220 k-points) and 18 s (bands at 1,331 k-points) on 16 vCPUs (AMD EPYC).", "r²SCAN+rVV10 single point with band energies, 2 runs (6 atoms, 144 k-points): 9 s (bands at 20 k-points) and 11 s (bands at 44 k-points) on 4 vCPUs (AMD EPYC).", "r²SCAN+rVV10 single point with density of states (6 atoms, 120 k-points, 960-point k-mesh for the density of states): 10 s on 16 vCPUs (AMD EPYC).", "r²SCAN+rVV10+SOC single point with density of states (6 atoms, 120 k-points, 960-point k-mesh for the density of states): 74 s on 16 vCPUs (AMD EPYC).", "r²SCAN+rVV10+SOC single point with band energies, 2 runs (6 atoms, 120 k-points): 9 s (bands at 15 k-points) and 13 s (with a search for the band edges over many further k-points) on 16 vCPUs (AMD EPYC).", "Together these used 46 vCPU-minutes."]}}